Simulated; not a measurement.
{"material": "amorphous SiO₂/largely crystalline HfO₂ with an oxide layer of Ga, at 10.9×10¹⁴ cations/cm²", "family": "thinner and thicker dipole layers between amorphous silica and largely crystalline hafnia", "design": {"dopant": "Ga", "codopant": null, "share": 50, "cations": 12}, "added_cations_1e14_per_cm2": {"Ga": 10.88}, "method": "Learned potentials made this structure. NEP89 quenched the two films, and PET-MAD relaxed them, and then, with every mass set to 25 u, melted the middle of the stack at 5000 K, held it at 3200 K for 4.5 ps, cooled it to 1400 K in 9 ps and then to 100 K, and relaxed it. r²SCAN at 500 eV (PAW, Γ point, dipole correction) then relaxed it for up to 12 steps, towards 0.12 eV/Å. Atoms tagged 0 stayed where the potentials put them, and those tagged 2 moved as one body. The undoped stacks' and crystalline oxides' values were calculated beforehand in the DFT code, with the same PAW files. A threshold shift is the vacuum step of a blank, which is the same stack with a layer of HfO₂, less this stack's. The blank's layer has as many cations as this one. What HSE06 adds to the blank is taken from a blank with eight. No cell was tested for whether bonds still join the silica to the hafnia.", "check_against_measurements": "At this dose the method failed its check. With La, Al and Y, mean shifts from the blank were 0.37 V off, where predicting no shift gives 0.29, though the three came out in the measured order. From the stack with no layer, which wasn't the check's zero, they were 0.20 V off. The measured values were interpolated or scaled from other doses, and the other elements and quantities are unchecked at this one. No measured shift was compared for Ga.", "limits": "There is no silicon channel, gate metal or fixed charge, and the layer was put at the interface by hand. The potentials have no explicit long-range electrostatics. PET-MAD's energies favour large dipoles more than r²SCAN's do, so it probably exaggerates differences between layers. The slab's free faces can set its gap. The melt's height is fixed by an assumed volume for each oxide, which the added thickness mostly repeats.", "note": "This is one small glass. Its step scatters from glass to glass by 0.6 to 1.2 V, depending on the layer, so only the mean of many is a prediction. A state's shares are as the DFT code divides it among the atoms, and another division would give other shares.", "zero_of_the_shifts": "The blank only adds HfO₂ to HfO₂, which should shift nothing, yet its vacuum step lies 0.41 ± 0.05 V from that of the stack with no layer, for an unknown cause. So the zero of these shifts is unsure by about that much, and those from the blank were mostly more negative than the measured ones.", "threshold_shift_of_all_cells_V": {"mean": 0.132, "standard_error": 0.076, "cells": 128, "mean_from_the_stack_with_no_layer": 0.542}, "r2SCAN": {"vacuum_step_hafnia_less_silica_eV": -2.072, "slab_gap_eV": 4.074, "highest_filled_state_shares": {"O": 0.94, "Si": 0.0, "Hf": 0.02, "Ga": 0.04}, "lowest_empty_state_shares": {"O": 0.59, "Si": 0.02, "Hf": 0.07, "Ga": 0.32}, "threshold_shift_V": 0.316, "largest_force_left_eV_per_angstrom": 0.058, "dopants": {"Ga": {"effective_coordination_number": 4.06, "oxygen_bond_angstrom": 1.859, "share_of_its_oxygens_on_Si": 0.24, "share_of_its_oxygens_on_Hf": 0.67}}, "Si_O_Si_bridges": 43, "oxygens_on_one_Si": 10, "O_O_bonds": 0}, "structure_from_the_learned_potentials": {"cell_angstrom": [10.5, 10.5, 30.0], "elements": "O O O O O O O O O Si O O Si Si O Si Si Si O O O O O O O Si O O O O O Si O O O O O O O O O O Si Si Si O Si O O O Si O O O Si Si O O Si Si Si O Si O Si Si O O Si O Si Si O Hf O O Hf Hf Hf O O Hf Hf O O O O Hf O O O O Hf Hf Hf Hf Hf O O O O Hf Hf O O O Hf O Hf O O O Hf Hf O O Hf O O Hf O Hf O O O Hf Hf O O O O O O Hf O O O O O O O O O O Ga O Ga Ga O O Ga O O O O O O O Ga O O O Ga Ga Ga O Ga Ga Ga O Ga O O O", "tags": "011011101101010001010010001001110010000111001101111111010001000001001111211122121221111211221111112221122222122211212222221212211111221222121111111111111111111111111111111111", "positions_angstrom": [[2.528, 2.356, 7.989], [2.907, 8.0, 11.208], [9.16, 0.284, 10.848], [9.384, 2.866, 5.716], [4.951, 1.561, 10.723], [1.674, 4.083, 11.526], [0.056, 8.062, 20.642], [5.701, 1.542, 8.374], [6.302, 10.38, 12.236], [1.683, 7.811, 10.162], [9.777, 0.232, 5.986], [0.908, 6.494, 10.735], [1.121, 2.605, 8.763], [8.464, 1.152, 14.44], [4.651, 5.591, 5.446], [5.046, 5.304, 8.6], [5.757, 1.38, 6.761], [9.722, 9.473, 10.045], [10.267, 6.33, 7.802], [9.789, 2.874, 11.188], [6.161, 8.542, 8.104], [0.676, 4.146, 8.606], [4.657, 6.367, 12.312], [8.3, 8.687, 6.434], [2.06, 7.514, 8.587], [2.782, 2.344, 6.37], [3.567, 8.272, 13.869], [6.246, 7.569, 5.661], [6.214, 5.723, 7.569], [9.094, 8.127, 10.74], [0.816, 9.186, 10.217], [1.108, 5.512, 12.026], [2.756, 3.814, 5.682], [6.211, 10.37, 6.287], [7.396, 2.279, 10.393], [10.495, 1.789, 7.921], [9.468, 9.701, 8.44], [2.093, 6.323, 6.277], [4.251, 1.66, 6.148], [5.088, 9.29, 10.263], [1.405, 1.936, 10.181], [6.861, 7.196, 10.297], [6.706, 8.83, 6.607], [8.045, 3.649, 6.302], [3.333, 7.245, 12.577], [1.498, 7.91, 18.583], [3.29, 5.213, 6.265], [6.569, 8.096, 13.663], [1.122, 1.768, 12.79], [4.656, 6.697, 9.358], [4.956, 0.046, 11.302], [5.517, 3.992, 9.493], [8.303, 1.85, 12.952], [10.318, 5.201, 12.867], [1.117, 7.121, 7.316], [8.616, 1.754, 11.33], [1.428, 1.684, 5.721], [7.371, 4.934, 5.474], [9.78, 4.975, 8.568], [0.89, 2.665, 11.522], [6.162, 5.963, 5.963], [6.855, 2.518, 6.326], [9.676, 9.382, 6.87], [8.59, 4.231, 7.742], [10.389, 1.69, 6.29], [5.676, 7.966, 9.528], [3.717, 4.89, 7.795], [0.492, 8.458, 6.624], [6.587, 9.67, 13.651], [9.003, 5.526, 9.917], [5.903, 2.409, 9.727], [8.3, 6.7, 10.816], [3.58, 9.147, 24.554], [3.652, 4.149, 19.417], [9.43, 4.305, 15.234], [1.899, 5.236, 19.12], [1.831, 2.746, 24.124], [1.832, 7.996, 24.121], [1.804, 6.854, 20.349], [7.083, 6.706, 24.49], [1.756, 0.023, 18.817], [3.58, 5.332, 23.023], [5.331, 7.995, 24.122], [7.127, 4.226, 17.054], [5.835, 0.232, 18.793], [3.466, 2.814, 20.847], [7.025, 5.647, 20.881], [0.084, 0.082, 23.023], [8.941, 0.267, 19.002], [3.566, 5.652, 20.962], [0.079, 3.897, 24.547], [5.33, 9.462, 22.734], [1.972, 1.484, 20.271], [5.277, 1.382, 20.413], [8.732, 6.946, 20.333], [0.046, 9.434, 19.143], [6.109, 6.22, 13.576], [2.652, 2.686, 18.396], [0.082, 6.708, 24.49], [3.582, 1.457, 24.496], [1.832, 4.211, 22.732], [5.74, 0.292, 16.664], [5.272, 6.965, 20.458], [8.833, 9.466, 22.73], [1.833, 1.484, 22.542], [8.834, 6.737, 22.536], [8.831, 2.744, 24.116], [0.082, 9.149, 24.548], [9.015, 1.584, 20.48], [7.078, 3.895, 24.543], [5.328, 1.483, 22.536], [7.082, 1.456, 24.487], [6.906, 4.455, 19.074], [3.275, 9.211, 18.18], [5.331, 6.734, 22.538], [5.432, 3.021, 19.239], [5.329, 2.745, 24.117], [8.83, 4.214, 22.729], [8.837, 1.486, 22.534], [0.08, 5.331, 23.022], [1.834, 6.733, 22.538], [7.081, 0.079, 23.021], [0.219, 0.282, 20.885], [3.581, 3.898, 24.549], [8.459, 5.758, 18.736], [7.08, 5.331, 23.021], [3.581, 0.08, 23.027], [10.436, 5.562, 20.753], [10.185, 4.291, 17.599], [7.125, 0.559, 20.94], [7.42, 9.69, 17.07], [3.639, 0.261, 20.81], [1.834, 9.46, 22.73], [8.832, 7.998, 24.118], [8.837, 8.263, 18.754], [3.581, 6.706, 24.493], [0.081, 1.456, 24.493], [5.329, 4.212, 22.727], [6.853, 8.211, 20.219], [7.082, 9.147, 24.547], [8.085, 3.16, 19.917], [5.152, 5.618, 18.95], [5.049, 6.204, 15.236], [5.002, 8.752, 17.055], [7.361, 9.663, 19.06], [3.652, 8.042, 19.898], [6.441, 3.33, 15.599], [4.232, 7.707, 15.69], [4.942, 2.385, 16.166], [6.949, 4.37, 14.109], [8.698, 5.229, 16.806], [7.295, 1.674, 15.479], [7.914, 6.037, 12.307], [1.369, 6.01, 15.951], [3.634, 10.493, 12.193], [8.438, 6.813, 15.941], [5.356, 10.196, 14.669], [3.808, 0.459, 17.307], [8.636, 8.383, 16.764], [2.675, 8.399, 16.406], [10.385, 8.963, 16.841], [2.542, 0.622, 15.056], [3.121, 2.056, 16.645], [0.228, 4.355, 19.323], [3.547, 10.172, 13.93], [8.033, 10.092, 14.224], [8.761, 4.81, 13.594], [1.082, 1.594, 14.555], [1.062, 7.573, 16.679], [2.155, 6.244, 13.016], [0.664, 4.379, 16.0], [9.907, 1.247, 15.084], [1.768, 2.965, 15.663], [0.298, 2.705, 20.106]]}, "structure_after_r2SCAN": {"cell_angstrom": [10.5, 10.5, 30.0], "elements": "O O O O O O O O O Si O O Si Si O Si Si Si O O O O O O O Si O O O O O Si O O O O O O O O O O Si Si Si O Si O O O Si O O O Si Si O O Si Si Si O Si O Si Si O O Si O Si Si O Hf O O Hf Hf Hf O O Hf Hf O O O O Hf O O O O Hf Hf Hf Hf Hf O O O O Hf Hf O O O Hf O Hf O O O Hf Hf O O Hf O O Hf O Hf O O O Hf Hf O O O O O O Hf O O O O O O O O O O Ga O Ga Ga O O Ga O O O O O O O Ga O O O Ga Ga Ga O Ga Ga Ga O Ga O O O", "tags": "011011101101010001010010001001110010000111001101111111010001000001001111211122121221111211221111112221122222122211212222221212211111221222121111111111111111111111111111111111", "positions_angstrom": [[2.528, 2.356, 7.989], [2.924, 8.03, 11.189], [9.189, 0.312, 10.832], [9.384, 2.866, 5.716], [4.973, 1.596, 10.725], [1.729, 4.09, 11.48], [0.093, 8.216, 20.526], [5.701, 1.542, 8.374], [6.324, 10.375, 12.168], [1.696, 7.83, 10.152], [9.777, 0.232, 5.986], [0.928, 6.511, 10.727], [1.121, 2.605, 8.763], [8.48, 1.204, 14.389], [4.651, 5.591, 5.446], [5.046, 5.304, 8.6], [5.757, 1.38, 6.761], [9.743, 9.495, 10.036], [10.267, 6.33, 7.802], [9.808, 2.913, 11.143], [6.161, 8.542, 8.104], [0.676, 4.146, 8.606], [4.708, 6.41, 12.283], [8.3, 8.687, 6.434], [2.06, 7.514, 8.587], [2.782, 2.344, 6.37], [3.614, 8.307, 13.822], [6.246, 7.569, 5.661], [6.214, 5.723, 7.569], [9.114, 8.155, 10.731], [0.833, 9.205, 10.214], [1.166, 5.516, 11.994], [2.756, 3.814, 5.682], [6.211, 10.37, 6.287], [7.421, 2.293, 10.349], [10.495, 1.789, 7.921], [9.468, 9.701, 8.44], [2.093, 6.323, 6.277], [4.251, 1.66, 6.148], [5.069, 9.306, 10.232], [1.405, 1.92, 10.173], [6.87, 7.233, 10.299], [6.706, 8.83, 6.607], [8.045, 3.649, 6.302], [3.372, 7.271, 12.543], [1.525, 8.04, 18.47], [3.29, 5.213, 6.265], [6.584, 8.141, 13.673], [1.104, 1.799, 12.768], [4.663, 6.694, 9.367], [4.961, 0.067, 11.261], [5.529, 4.003, 9.494], [8.316, 1.889, 12.902], [10.388, 5.18, 12.841], [1.117, 7.121, 7.316], [8.642, 1.785, 11.286], [1.428, 1.684, 5.721], [7.371, 4.934, 5.474], [9.78, 4.975, 8.568], [0.906, 2.691, 11.493], [6.162, 5.963, 5.963], [6.855, 2.518, 6.326], [9.676, 9.382, 6.87], [8.59, 4.231, 7.742], [10.389, 1.69, 6.29], [5.671, 7.974, 9.522], [3.717, 4.89, 7.795], [0.492, 8.458, 6.624], [6.607, 9.714, 13.601], [9.005, 5.543, 9.913], [5.919, 2.423, 9.711], [8.316, 6.737, 10.791], [3.625, 9.329, 24.435], [3.688, 4.299, 19.302], [9.456, 4.371, 15.166], [1.927, 5.378, 19.016], [1.876, 2.928, 24.005], [1.877, 8.177, 24.002], [1.841, 7.003, 20.231], [7.128, 6.888, 24.371], [1.783, 0.155, 18.697], [3.626, 5.513, 22.904], [5.377, 8.176, 24.003], [7.178, 4.314, 16.976], [5.914, 0.41, 18.677], [3.491, 2.982, 20.734], [7.062, 5.815, 20.764], [0.13, 0.264, 22.904], [8.972, 0.41, 18.877], [3.613, 5.807, 20.843], [0.124, 4.079, 24.428], [5.375, 9.644, 22.615], [2.008, 1.641, 20.134], [5.329, 1.539, 20.294], [8.776, 7.09, 20.215], [0.078, 9.58, 19.019], [6.142, 6.265, 13.557], [2.684, 2.808, 18.3], [0.127, 6.889, 24.371], [3.628, 1.639, 24.377], [1.877, 4.392, 22.613], [5.779, 0.418, 16.564], [5.306, 7.118, 20.334], [8.879, 9.647, 22.611], [1.879, 1.666, 22.423], [8.88, 6.918, 22.417], [8.876, 2.926, 23.998], [0.127, 9.331, 24.429], [9.051, 1.727, 20.361], [7.124, 4.077, 24.424], [5.373, 1.664, 22.417], [7.128, 1.637, 24.368], [6.94, 4.6, 18.972], [3.295, 9.326, 18.073], [5.376, 6.915, 22.42], [5.467, 3.182, 19.139], [5.375, 2.927, 23.998], [8.876, 4.396, 22.61], [8.882, 1.668, 22.415], [0.126, 5.512, 22.903], [1.879, 6.914, 22.42], [7.127, 0.261, 22.902], [0.259, 0.435, 20.761], [3.627, 4.08, 24.431], [8.554, 5.857, 18.652], [7.126, 5.513, 22.903], [3.627, 0.262, 22.908], [10.486, 5.715, 20.657], [10.232, 4.343, 17.508], [7.167, 0.707, 20.836], [7.454, 9.794, 16.941], [3.687, 0.431, 20.682], [1.879, 9.641, 22.611], [8.878, 8.179, 23.999], [8.873, 8.389, 18.634], [3.626, 6.888, 24.375], [0.127, 1.638, 24.375], [5.374, 4.394, 22.608], [6.881, 8.362, 20.082], [7.127, 9.329, 24.428], [8.087, 3.296, 19.848], [5.195, 5.772, 18.834], [5.086, 6.241, 15.218], [5.038, 8.845, 17.005], [7.406, 9.794, 18.912], [3.678, 8.194, 19.803], [6.471, 3.416, 15.53], [4.299, 7.775, 15.645], [4.967, 2.487, 16.076], [6.986, 4.419, 14.043], [8.759, 5.307, 16.725], [7.303, 1.743, 15.412], [7.966, 6.107, 12.3], [1.391, 6.089, 15.878], [3.645, 10.53, 12.159], [8.469, 6.888, 15.865], [5.376, 10.267, 14.6], [3.856, 0.576, 17.233], [8.669, 8.486, 16.635], [2.722, 8.474, 16.31], [10.419, 9.06, 16.712], [2.553, 0.668, 15.006], [3.151, 2.151, 16.558], [0.251, 4.505, 19.226], [3.556, 10.207, 13.89], [8.055, 10.142, 14.17], [8.8, 4.877, 13.532], [1.085, 1.634, 14.527], [1.095, 7.672, 16.563], [2.215, 6.248, 12.983], [0.695, 4.454, 15.904], [9.909, 1.306, 15.061], [1.79, 3.036, 15.578], [0.328, 2.862, 20.021]]}, "run_times": ["melt and quench of 2 cells with the learned potential PET-MAD, 64 runs (174 atoms): 2,351 to 6,699 s each on 4 vCPUs (AMD EPYC, Intel Xeon).", "r²SCAN relaxation, 128 runs (174 atoms): 99 to 1,350 s each on 16 vCPUs (AMD EPYC, Intel Xeon).", "HSE06 single point, 4 runs (174 atoms): 418 to 975 s each on 16 vCPUs (AMD EPYC, Intel Xeon)."]}